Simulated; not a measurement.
{"formula": "La3SeS3", "space_group": "R-3", "property": "Bader charges", "method": {"name": "r²SCAN+rVV10, with Bader's analysis of the density", "program": "our DFT code", "known_error": "In our tests on over 100 crystals, our DFT code's and VASP's mean charges of an element differed by 0.01 e in the median, and by about 0.3 e at most, in perchlorates, where our DFT code's match a calculation with all the electrons."}, "notes": ["A Bader charge is not an oxidation state: in a salt it's usually smaller, and in an alloy it also counts how the atoms share the space.", "Our own script averages the atoms' charges, and gives any maximum of the density on a bond between two like atoms of a non-metal or metalloid to those atoms.", "Electrons between the atoms, as in an electride, count as an atom's unless the density has a maximum there."], "values": {"mean_charges_e": {"La": 1.79, "Se": -1.27, "S": -1.36}, "mean_basin_volumes_Å3": {"La": 22.2, "Se": 31.2, "S": 31.5}}, "structure": {"cell": {"a": 8.684, "c": 17.657}, "sites": [["La", "18f", 0.0056, 0.3658, 0.4203], ["Se", "6c", 0, 0, 0.1672], ["S", "18f", 0.0057, 0.2925, 0.5906]], "relaxed_in": "r²SCAN+rVV10", "starting_structure": "a calculated one from the Alexandria database"}, "ground_state": {"method": "r²SCAN+rVV10", "program": "our DFT code", "energy_above_hull_meV_per_atom": 76, "magnetic_order": "none"}, "run_times": {"this_property": ["Our DFT code, r²SCAN+rVV10 single point with Bader charges (14 atoms, 324 k-points): 25 s on 16 vCPUs (AMD EPYC)."]}}